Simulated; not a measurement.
{"formula": "Lu2Pd2Pb", "space_group": "P4/mbm", "property": "Raman spectrum", "method": {"name": "harmonic modes at Γ, from force constants by perturbation theory in r²SCAN", "program": "The DFT code, with our own scripts for the modes and their symmetries", "known_error": "In our tests on 8 metals, half of 23 measured Raman lines were met within 2.1%, but three were 13 to 15% off."}, "notes": ["The lines' areas aren't calculated.", "The k-points can move a metal's low modes far: in our tests a denser mesh raised one by half in one metal, and made a large imaginary one real in another.", "The vibrations are calculated without spin–orbit coupling, which can shift them with such heavy atoms."], "caution": "Some of these results are doubtful; see the notes after them.", "structure": {"cell": {"a": 7.763, "c": 3.531}, "sites": [["Lu", "4g", 0.169, 0.669, 0], ["Pd", "4h", 0.3736, 0.8736, 0.5], ["Pb", "2b", 0, 0, 0.5]], "relaxed_in": "r²SCAN", "starting_structure": "a measured one from the Crystallography Open Database"}, "values": {"lines_allowed_by_symmetry": 8, "strongest_line_cm-1": null, "strongest_line_percent_of_area": null, "strongest_line_efficiency_1e-9_per_cm_per_sr": null, "total_efficiency_1e-9_per_cm_per_sr": null, "lines": [{"frequency_cm-1": 55, "symmetry": "B1g", "kinetic_energy_and_motion": "Lu 74%, Pd 26%"}, {"frequency_cm-1": 74, "symmetry": "Eg", "kinetic_energy_and_motion": "Lu 78%, Pd 22%"}, {"frequency_cm-1": 79, "symmetry": "A1g", "kinetic_energy_and_motion": "Lu 88%"}, {"frequency_cm-1": 102, "symmetry": "B1g", "kinetic_energy_and_motion": "Pd 74%, Lu 26%"}, {"frequency_cm-1": 113, "symmetry": "Eg", "kinetic_energy_and_motion": "Pd 78%, Lu 22%"}, {"frequency_cm-1": 121, "symmetry": "B2g", "kinetic_energy_and_motion": "Lu 100%"}, {"frequency_cm-1": 167, "symmetry": "A1g", "kinetic_energy_and_motion": "Pd 88%"}, {"frequency_cm-1": 170, "symmetry": "B2g", "kinetic_energy_and_motion": "Pd 100%"}], "optical_modes_by_where_symmetry_allows_them": {"Raman": "2A1g + 2B1g + 2B2g + 2Eg", "infrared": "2A2u + 5Eu", "neither Raman nor infrared": "A1u + 2A2g + 2B1u"}}, "ground_state": {"method": "r²SCAN", "program": "dft", "energy_above_hull_meV_per_atom": 0, "magnetic_order": "none"}, "notes_on_the_results": {"notes": ["In r²SCAN the crystal has no gap, so any laser would be in resonance.", "Its harmonic spectrum, by frozen waves, has a mode of 18i cm⁻¹ at Z, so the crystal may distort at 0 K, and all of this is for the undistorted structure."]}, "run_times": {"this_property": ["r²SCAN DFPT Γ-point phonons with their ground state (10 atoms, 400 k-points): 36 min on 16 vCPUs (Intel Xeon)."]}}